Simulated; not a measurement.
{"formula": "WMoNiB2", "space_group": "Imm2", "property": "plasma frequency and Fermi velocity", "method": {"name": "r²SCAN", "program": "The DFT code and BoltzTraP2 26.3.1", "known_error": "In our tests on 28 metals, its plasma frequencies missed the measured ones by 13% in the median and were mostly too high, most of all in the magnets Fe and FeSn, at 1.7 and 2.6 times the measured."}, "notes": ["BoltzTraP2 interpolated the bands from 4858 irreducible k-points. The sums over the Fermi surface are at 300 K, without spin–orbit coupling. The plasma frequency is Drude's, unscreened. All electrons are taken to have one mean free path λ, which isn't calculated. Correlations that make electrons heavier are left out."], "structure": {"cell": {"a": 3.183, "b": 4.542, "c": 7.07}, "sites": [["W", "2a", 0, 0, 0], ["Mo", "2a", 0, 0, 0.4003], ["Ni", "2b", 0, 0.5, 0.2002], ["B", "4d", 0, 0.2965, 0.7]], "relaxed_in": "r²SCAN", "starting_structure": "a calculated one from the Open Quantum Materials Database"}, "values": {"plasma_frequency_eV": 3.25, "rms_fermi_velocity_1e5_m_per_s": 3.58, "resistivity_times_mean_free_path_1e-16_ohm_m2": 18.4, "lowest_plasma_frequency_eV": 3.15, "highest_plasma_frequency_eV": 3.38, "resistivity_times_mean_free_path_along_best_axis_1e-16_ohm_m2": 17.4, "resistivity_times_mean_free_path_along_worst_axis_1e-16_ohm_m2": 19.3}, "ground_state": {"method": "r²SCAN", "program": "dft", "energy_above_hull_meV_per_atom": 0, "magnetic_order": "none"}, "notes_on_the_results": {"notes": ["The plasma frequency is 3.38 eV along b, 3.23 along a and 3.15 along c, with a root mean square of 3.25. On their own k-mesh, these sums have 0.32 states per eV and atom at the Fermi level.", "The resistivity times λ is 17.4 × 10⁻¹⁶ Ω m² along b, 18.6 along a and 19.3 along c, with a harmonic mean of 18.4."]}, "run_times": {"this_property": ["r²SCAN single point with band energies, 5 runs (5 atoms, 864 k-points): from 12 s (bands at 249 k-points) to 18 s (bands at 320 k-points) on 4 vCPUs (AMD EPYC), summing to 81 s.", "r²SCAN single point with band energies, 3 runs (5 atoms, 864 k-points): from 14 s (bands at 1,718 k-points) to 17 s (bands at 2,429 k-points) on 16 vCPUs (AMD EPYC), summing to 46 s.", "BoltzTraP2, band interpolation and Boltzmann transport, 3 runs (5 atoms, 3 bands): from 7 s (249 irreducible k-points) to 24 s (1,718 irreducible k-points) on 4 vCPUs (AMD EPYC), summing to 38 s.", "BoltzTraP2, band interpolation and Boltzmann transport (5 atoms, 3 bands, 4,858 irreducible k-points): 72 s on 32 vCPUs (Intel Xeon).", "Together these used 59 vCPU-minutes."]}}